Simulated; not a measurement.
{"formula": "Zr6RhPt", "space_group": "I4/mmm", "property": "electric field gradients and quadrupole couplings", "method": {"name": "r²SCAN", "program": "dft", "known_error": "These runs use's own PAW data, which differ from the ground state's."}, "notes": ["The gradients are for atoms at rest. Vzz is the tensor's principal value of largest size. A coupling is the size of eQVzz/h, for the isotope's tabulated quadrupole moment Q (Stone, IAEA, INDC(NDS)-0833, 2021). A site's number counts its element's sites in the structure's order.", "Spin–orbit coupling is left out, which can move the gradients at and beside Pt. In our tests it moved some heavy elements' by next to nothing, and Bi's in Bi₂Se₃ by over half.", "We haven't compared a gradient at Pt with measurement, so the known error doesn't cover it."], "caution": "Some of these results are doubtful; see the notes after them.", "values": {"sites": {"Zr1": {"Vzz_1e21_V_per_m2": 6.38, "asymmetry": 0.0, "isotope": "91Zr", "quadrupole_coupling_size_MHz": 27.2, "highest_NQR_line_MHz": 8.15}, "Zr2": {"Vzz_1e21_V_per_m2": 2.2, "asymmetry": 0.68, "isotope": "91Zr", "quadrupole_coupling_size_MHz": 9.37, "highest_NQR_line_MHz": 2.61}, "Rh": {"Vzz_1e21_V_per_m2": -5.89, "asymmetry": 0.0}, "Pt": {"Vzz_1e21_V_per_m2": -15.5, "asymmetry": 0.0, "Vzz_axis": "along c"}}}, "structure": {"cell": {"a": 4.723, "c": 14.673}, "sites": [["Zr", "4e", 0, 0, 0.2492], ["Zr", "8g", 0, 0.5, 0.1104], ["Rh", "2a", 0, 0, 0], ["Pt", "2b", 0, 0, 0.5]], "relaxed_in": "r²SCAN", "starting_structure": "a calculated one from the Alexandria database"}, "ground_state": {"method": "r²SCAN", "program": "dft", "energy_above_hull_meV_per_atom": 43, "magnetic_order": "none"}, "notes_on_the_results": {"notes": ["By Löwdin's projections in the DFT code, Pt's d orbitals hold 8.92 electrons, and dxy + dx²−y² − (dxz + dyz)/2 − dz² is +0.03, with z along the axis of Vzz. These counts move charge from anions to cations, so they compare only between sites with like neighbours, and to about 0.03 electron. A positive imbalance makes Vzz more positive, but uneven p orbitals, which aren't counted, often outweigh it.", "The gradient at Pt is what is left of large parts that cancel.", "At Zr1, Zr2 and Rh, a coarser mesh of k-points may change the gradient by up to a quarter, or by 0.04 × 10²¹ V/m² where it is small."]}, "run_times": {"this_property": ["r²SCAN single point with electric field gradients (8 atoms, 2,304 k-points): 87 s on 4 vCPUs (Intel Xeon).", "r²SCAN single point with electric field gradients on a coarser k-mesh as a check (8 atoms, 1,125 k-points): 56 s on 4 vCPUs (Intel Xeon).", "r²SCAN single point (8 atoms, 576 k-points): 19 s on 4 vCPUs (AMD EPYC).", "Together these used 11 vCPU-minutes."]}}